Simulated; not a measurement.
{"title": "A matched pair for the selective deposition of Ru: RuO₄, with HCOOH as the inhibitor, on Ru(0001) and on SiO₂", "precursor": "RuO₄ [ruthenium tetroxide]", "inhibitor": "HCOOH [formic acid]", "co-reactant": "H₂ [hydrogen]", "series": ["Selective deposition: RuO₄ [ruthenium tetroxide], after each inhibitor, on two surfaces. The first is bare Ru(0001), and the second is amorphous SiO₂ with 4.1 OH per nm²"], "method": "Plane-wave PAW DFT, on periodic slabs. Learned potentials quenched any glass and proposed the poses and paths, and r²SCAN+rVV10 refined the lowest, so it gives the structures, bond lengths and charges. The other functionals' energies are single points on those structures, with hybrids only where the slab has a gap. A lower pose or path may exist, and only a few sorts of first reaction were searched. On a layer those were up to three sorts at what is left of the surface, and one attack on the inhibitor.", "known_errors": "Such calculations failed our test of whether they predict a measured selectivity. A kinetic rule, which we fixed beforehand, turned their energies into a call of growth on one surface, on the other, or with no selectivity. It was right for 22 of 50 published cases (44%), where always saying “no selectivity” is right for 25. Of the 25 selective cases it got 6 and had 3 backwards, and it called 9 of the other 25 selective. Where all the functionals agreed it was right for 19 of 38. On 24 further cases it got 11, as does that same guess. This tests the slabs, the energies and that rule together, and says nothing of any one energy's accuracy. The simpler comparisons of rates that are given here weren't tested themselves, and neither they nor the methods' agreement should be read as a forecast of whether or where a film grows. Each surface is one small, ideal patch, which is taken to stay as it is. A rate is that of the most reactive site that was found, however scarce, so a face with few such sites can seem as reactive as one with many. Steps, grain boundaries, dirt, later reactions, the precursor's decomposition in the gas and the growth of nuclei are left out, so a ratio of first steps' rates isn't a film's selectivity. This method's transition states missed our check against measurements: r²SCAN+rVV10 put 18 of 19, mostly of small molecules on silicon and metals, lower against the gas than experiments do, and was off by 0.38 eV on average (76% of their mean size, or 3.7 decades in a rate at 250 °C), and rev-vdW-DF2 by 0.30 eV (59%). A second check judged r²SCAN+rVV10's mean errors by pass marks that we fixed beforehand. Its measurements are mostly of small molecules, and its desorptions mostly of weakly bound ones, near 200 K. The 55 free-energy barriers to desorption from metals were 22% off, mostly too high, which passes, but is no better than guessing one value for all (rev-vdW-DF2 was 30% off, mostly too low, and misses). Without Au and Ag r²SCAN+rVV10's error is 32%, which would miss. The 31 on bare oxides and graphite were 18% off, which passes (rev-vdW-DF2 was 29% off, and misses). The 20 prefactors of desorption were 1.5 decades off, mostly too high, which only just passes, but is no better than guessing one value for all. The 16 free-energy barriers to a first reaction on metals were 26% off, mostly too low, which misses (rev-vdW-DF2 was 26% off, mostly too low, and misses). The 14 free-energy barriers to a layer's decomposition on metals were 51% off, mostly too high, which misses, and is no better than guessing one value for all (rev-vdW-DF2 was 50% off, and misses). The worst was four times too high, in a perfect layer that left its fragments no free site, and 3 more layers gave no value. The 10 chances that a precursor reacts at a collision were 4.2 decades off, too high in 8, which misses, and is no better than guessing one value for all (rev-vdW-DF2 was 4.0 decades off, too high in 8, and misses). About half of those references are our estimates from the dose that saturates a face, whereas the calculation is for its best site. The 12 chances that H₂ or CH₄ reacts at a collision with a metal were 1.6 decades off, too high in 12, which passes (rev-vdW-DF2 was 1.0 decades off, too high in 10, and passes). The 43 full layers' densities were 27% off, which misses. On metals the outcome was right for 42 of 43 molecules that react on heating, and 18 of 27 that leave whole, which misses. Another 5 of its slowest cases hadn't ended. No rate was checked for a precursor of Mo, Ru or Hf, on a native oxide, or for any precursor on a layer. The SiO₂ slab isn't in its lowest form. The values here count from the slab as it was prepared, unless they say otherwise.", "definitions": "Energies are electronic ones, in eV, with no zero-point term. A binding energy, a top and a reaction energy count from the surface and the molecule apart, and are negative where they lie lower. A reaction's top is its highest saddle, or what stands in for one, and its products may lie higher still. Its barrier is that top above the whole molecule's bound state, as it's given. No barrier was searched between that state and the gas or a path's start, so the desorption barrier is taken as the binding's size. A reaction's values are those of the site where its path was followed, and its product may lie lower at another. A table of the fastest reaction's rates takes each method's own fastest at each temperature. But on a layer each reaction's way in from the gas was followed too, and gives the top where it's the harder step. A layer's loss counts from the intact layer, with any co-reactant apart. It's that of one of the better-held molecules, so a weaker one may go sooner, and the last ones later. A method that has no value for it is given r²SCAN+rVV10's in the fates. Those and the uptakes are a freshly dosed layer's, before any co-reactant. A star marks what is bound to the surface, and ·H a molecule or ligand that has taken up a hydrogen.", "rates": {"about": "Rates are by transition-state theory, from each named method's energies on r²SCAN+rVV10's structures, with a value for each temperature. The spread is the range of the methods' logarithms. rev-vdW-DF2 and optB88-vdW are close kin, so their agreement shows little. Gases are ideal, with their translation, rigid rotation, symmetry number and spin. Calculated vibrations are r²SCAN+rVV10's harmonic ones, of the whole molecule and of the surface's light atoms that it engages. A small imaginary one counts as real, and any under 50 cm⁻¹ is raised to that. Vibrations from the clean face are r²SCAN+rVV10's harmonic ones for the same sort of state without the inhibitor, so they leave out any entropy that crowding takes. Estimated vibrations come from a rule of ours, which turns a gas's rigid motions into soft vibrations and is fitted to calculated ones, so their prefactors are only typical ones. On 919 calculated states, most of them outside that fit, it misses the free energy's thermal part by 12% on average (about 13-fold in a rate at 280 °C), and by far more with bulky ligands, so it's shifted to match a like calculated state where there is one. Every site is taken to cover 0.2 nm², to match the calculated one, to ignore its neighbours and to trap each molecule that strikes it while it's empty. Desorption follows from that by detailed balance. “At once” marks a constant over kT/h, about 10¹³ s⁻¹, where this theory fails and no spread is given. A reaction's rate is how fast an unreacted site is converted for good, if that were its only reaction. A product can fall back until its by-product leaves, or until a further step uses it up, which is assumed to take a second. Only the time that a site spends unreacted is counted, so a rate can exceed that step's. A layer's group that leaves as a molecule counts as lost only once it's in the gas. An H atom that splits off an arriving molecule on a metal is assumed not to return. The rate includes the wait for a molecule, so it can't exceed the collisions, and methods that all reach that limit may still differ on the barrier. Tunnelling, other conformers and a weakly bound molecule's free gliding are left out, so the spread isn't the whole error. These are single steps on an ideal face, and not rates of growth.", "celsius": [150, 250, 350], "pressures_Pa": {"precursor": 10, "inhibitor": 100, "co-reactant": 100}}, "surfaces": {"Ru(0001)": {"is": "bare Ru(0001)", "work_function_eV": {"r²SCAN+rVV10": 5.15}}, "SiO₂": {"is": "amorphous SiO₂ with 4.1 OH per nm²", "note": "This is one patch of 1.5 nm² of one glass, whose sites differ from each other and from other patches'. It has strained small rings, and hollows about 5 Å deep.", "slab's_band_edges_from_the_vacuum_eV": {"r²SCAN+rVV10": {"highest_filled": -8.15, "lowest_empty": -1.93}, "HSE06-D3(BJ)": {"highest_filled": -9.09, "lowest_empty": -1.75}}}}, "precursor_on_the_clean_surfaces": {"Ru(0001)": {"cell": "1.01 nm², 64 atoms before the gas, 3×3 k-points and 540 eV", "doubts": ["Some of these results are doubtful; see the notes after them."], "whole_molecule": {"held_by": "9 bonds between its O and the face's Ru and 1 bond between its Ru and the face's Ru", "shortest_distances_Å": {"its O to the face's Ru": 2.13, "its Ru to the face's Ru": 2.78}, "its_most_stretched_bond": "Ru–O, by 17%", "bader_charge_of_the_bound_molecule_e": -1.9, "binding_energy_eV": {"r²SCAN+rVV10": -4.76, "rev-vdW-DF2": -4.09, "optB88-vdW": -4.15, "spread": "0.67 eV (14%)"}, "vibrations": "calculated", "desorption": {"log10_prefactor_per_second_at_250_C": 16.8, "log10_rate_constant_per_second": {"r²SCAN+rVV10": [-39.2, -28.5, -21.2], "rev-vdW-DF2": [-31.1, -21.9, -15.7], "optB88-vdW": [-31.9, -22.5, -16.2], "spread": [8.1, 6.6, 5.5]}}}, "fastest_reaction_by_r²SCAN+rVV10_at_250_C": {"equation": "RuO₄ → RuO₃* + O*", "doubts": ["Some of these results are doubtful; see the notes after them."], "sort": "scission of its Ru–O bond", "lengths_at_its_top_Å": {"Ru–O, parting": 2.31}, "bader_charge_of_the_gas's_atoms_at_its_end_e": -2.4, "barrier_eV": "Its top lies below the bound state that is given.", "top_eV": {"r²SCAN+rVV10": -5.26, "rev-vdW-DF2": -4.54, "optB88-vdW": -4.56, "spread": "0.72 eV (14%)"}, "reaction_energy_eV": {"r²SCAN+rVV10": -5.64, "rev-vdW-DF2": -4.83, "optB88-vdW": -4.86, "spread": "0.81 eV (14%)"}, "vibrations": "calculated", "notes_on_the_results": {"doubts": ["One of its bonds parts where no saddle was located, so its saddle is that of another stage.", "Its reaction energy is that of a lower form of the product, to which no way was calculated."]}}, "log10_rate_of_the_fastest_reaction_per_site_per_second": {"r²SCAN+rVV10": [4.3, 4.3, 4.2], "rev-vdW-DF2": [4.3, 4.3, 4.2], "optB88-vdW": [4.3, 4.3, 4.2], "spread": [0.0, 0.0, 0.0]}, "notes_on_the_results": {"doubts": ["The search for poses also met a reacted state (RuO₄ → RuO₂* + O* + O*) at about -6.7 eV in r²SCAN+rVV10, below the bound molecule and every product on the surface that is given. No path to it is given, so the molecule may be held more firmly than these values and rates suggest.", "One of its paths starts from a minimum at about -5.3 eV in r²SCAN+rVV10, which lies below the bound molecule but wasn't counted as whole. A molecule that settles there is held more firmly, and may face higher barriers, than is given."]}}, "SiO₂": {"cell": "1.45 nm², 101 atoms before the gas, 1×1 k-points and 540 eV", "whole_molecule": {"held_by": "no bond or hydrogen bond, going by distances", "shortest_distances_Å": {"its Ru to the face's O": 3.24}, "bader_charge_of_the_bound_molecule_e": -0.02, "binding_energy_eV": {"r²SCAN+rVV10": -0.64, "rev-vdW-DF2": -0.49, "optB88-vdW": -0.7, "HSE06-D3(BJ)": -0.7, "ωB97M-V": -0.62, "spread": "0.21 eV (33%)"}, "vibrations": "calculated", "desorption": {"log10_prefactor_per_second_at_250_C": 15.2, "log10_rate_constant_per_second": {"r²SCAN+rVV10": [8.9, 10.1, 10.9], "rev-vdW-DF2": [10.6, 11.5, 12.1], "optB88-vdW": [8.2, 9.5, 10.4], "HSE06-D3(BJ)": [8.2, 9.6, 10.5], "ωB97M-V": [9.1, 10.3, 11.1], "spread": [2.4, 2.0, 1.7]}}}, "fastest_reaction_by_r²SCAN+rVV10_at_250_C": {"equation": "O–H* + RuO₄ → O–RuO₃(OH)*", "doubts": ["Some of these results are doubtful; see the notes after them."], "sort": "addition of the face's O–H to its oxo ligand", "lengths_at_its_top_Å": {"O–H, parting": 1.39, "H–O, forming": 1.07, "Ru–O, forming": 2.22}, "bader_charge_of_the_gas's_atoms_at_its_end_e": -0.1, "barrier_eV": {"r²SCAN+rVV10": 1.28, "rev-vdW-DF2": 1.2, "optB88-vdW": 1.24, "HSE06-D3(BJ)": 1.5, "ωB97M-V": 1.59, "spread": "0.39 eV (30%)"}, "top_eV": {"r²SCAN+rVV10": 0.64, "rev-vdW-DF2": 0.71, "optB88-vdW": 0.53, "HSE06-D3(BJ)": 0.81, "ωB97M-V": 0.97, "spread": "0.44 eV (69%)"}, "reaction_energy_eV": {"r²SCAN+rVV10": 0.51, "rev-vdW-DF2": 0.62, "optB88-vdW": 0.41, "HSE06-D3(BJ)": 0.64, "ωB97M-V": 0.67, "spread": "0.26 eV (51%)"}, "vibrations": "calculated", "log10_prefactor_per_second_at_250_C": 11.0, "notes_on_the_results": {"doubts": ["By r²SCAN+rVV10 at 250 °C its product mostly falls back, so its rate rests on the assumed further step, and would be higher if that is quicker."]}}, "log10_rate_of_the_fastest_reaction_per_site_per_second": {"r²SCAN+rVV10": [-19.1, -17.8, -16.9], "rev-vdW-DF2": [-20.4, -18.8, -17.7], "optB88-vdW": [-17.9, -16.8, -16.0], "HSE06-D3(BJ)": [-20.7, -19.1, -17.9], "ωB97M-V": [-21.1, -19.4, -18.2], "spread": [3.2, 2.6, 2.2]}}}, "inhibitor_on_the_clean_surfaces": {"Ru(0001)": {"cell": "1.01 nm², 64 atoms before the gas, 3×3 k-points and 540 eV", "whole_molecule": {"held_by": "1 bond between its O and the face's Ru", "shortest_distances_Å": {"its O to the face's Ru": 2.16}, "its_most_stretched_bond": "O–H, by 4%", "bader_charge_of_the_bound_molecule_e": -0.06, "binding_energy_eV": {"r²SCAN+rVV10": -1.01, "rev-vdW-DF2": -0.82, "optB88-vdW": -0.84, "spread": "0.19 eV (19%)"}, "vibrations": "calculated", "desorption": {"log10_prefactor_per_second_at_250_C": 16.7, "log10_rate_constant_per_second": {"r²SCAN+rVV10": [5.4, 7.6, 9.0], "rev-vdW-DF2": [7.6, 9.3, 10.5], "optB88-vdW": [7.4, 9.2, 10.4], "spread": [2.2, 1.7, 1.5]}}}, "fastest_reaction_by_r²SCAN+rVV10_at_250_C": {"equation": "HCOOH → O₂CH* + H*, by O–H scission", "sort": "scission of its O–H bond", "lengths_at_its_top_Å": {"O–H, parting": 1.43}, "bader_charge_of_the_gas's_atoms_at_its_end_e": -0.89, "barrier_eV": {"r²SCAN+rVV10": 0.33, "rev-vdW-DF2": 0.33, "optB88-vdW": 0.34, "spread": "0.01 eV (3%)"}, "reaction_energy_eV": {"r²SCAN+rVV10": -2.14, "rev-vdW-DF2": -1.81, "optB88-vdW": -1.82, "spread": "0.33 eV (15%)"}, "vibrations": "calculated and estimated", "log10_prefactor_per_second_at_250_C": 13.4}, "log10_rate_of_the_fastest_reaction_per_site_per_second": {"r²SCAN+rVV10": [5.6, 5.5, 5.5], "rev-vdW-DF2": [5.6, 5.5, 5.5], "optB88-vdW": [5.6, 5.5, 5.5], "spread": [0.0, 0.0, 0.0]}, "other_reactions": [{"equation": "HCOOH → CHO₂* + H*, by C–H scission", "doubts": ["Some of these results are doubtful; see the notes after them."], "r²SCAN+rVV10": {"reaction_energy_eV": -1.74}, "notes_on_the_results": {"doubts": ["Another proposed path, which might be lower, came to nothing in DFT.", "Its saddle is very loose, or another motion's.", "Its reaction energy is that of a lower form of the product, to which no way was calculated."]}}]}, "SiO₂": {"cell": "1.45 nm², 101 atoms before the gas, 1×1 k-points and 540 eV", "whole_molecule": {"held_by": "2 hydrogen bonds between its O and the face's H and 1 hydrogen bond between its H and the face's O", "shortest_distances_Å": {"its O to the face's H": 1.73, "its H to the face's O": 1.77}, "bader_charge_of_the_bound_molecule_e": 0.01, "binding_energy_eV": {"r²SCAN+rVV10": -0.91, "rev-vdW-DF2": -0.85, "optB88-vdW": -0.94, "HSE06-D3(BJ)": -0.9, "ωB97M-V": -0.86, "spread": "0.09 eV (10%)"}, "vibrations": "calculated", "desorption": {"log10_prefactor_per_second_at_250_C": 17.3, "log10_rate_constant_per_second": {"r²SCAN+rVV10": [7.7, 9.5, 10.8], "rev-vdW-DF2": [8.5, 10.2, 11.3], "optB88-vdW": [7.4, 9.3, 10.6], "HSE06-D3(BJ)": [7.8, 9.7, 10.9], "ωB97M-V": [8.3, 10.0, 11.2], "spread": [1.1, 0.9, 0.7]}}}, "fastest_reaction_by_r²SCAN+rVV10_at_250_C": {"equation": "OH* + HCOOH → O₂CH* + H₂O", "doubts": ["Some of these results are doubtful; see the notes after them."], "sort": "condensation of its O–H with the face's O–H group", "lengths_at_its_top_Å": {"O–H, parting": 2.95, "Si–O, parting": 2.04, "H–O, forming": 0.96, "Si–O, forming": 1.71}, "barrier_eV": {"r²SCAN+rVV10": 0.93, "rev-vdW-DF2": 0.94, "optB88-vdW": 0.98, "HSE06-D3(BJ)": 0.99, "ωB97M-V": 0.92, "spread": "0.07 eV (8%)"}, "reaction_energy_with_the_by_product_in_the_gas_eV": {"r²SCAN+rVV10": 0.1, "rev-vdW-DF2": 0.12, "optB88-vdW": 0.08, "HSE06-D3(BJ)": 0.09, "ωB97M-V": 0.07, "spread": "0.05 eV (50%)"}, "the_same_with_the_product_settled_to_a_lower_form_which_the_rates_do_not_use_eV": {"r²SCAN+rVV10": -0.04, "rev-vdW-DF2": -0.03, "optB88-vdW": -0.08, "HSE06-D3(BJ)": -0.06, "ωB97M-V": -0.05, "spread": "0.05 eV"}, "desorption_barrier_of_the_by_product_eV": {"r²SCAN+rVV10": 0.57, "rev-vdW-DF2": 0.52, "optB88-vdW": 0.57, "HSE06-D3(BJ)": 0.54, "ωB97M-V": 0.49, "spread": "0.08 eV (14%)"}, "vibrations": "calculated and estimated", "log10_prefactor_per_second_at_250_C": 11.9, "notes_on_the_results": {"doubts": ["A stretch of its way has no located saddle, and a higher one may lie there.", "Its top has no imaginary vibration among the atoms that were moved, so it's very flat, or needs more of the face to move."]}}, "log10_rate_of_the_fastest_reaction_per_site_per_second": {"r²SCAN+rVV10": [-0.8, -0.7, -0.5], "rev-vdW-DF2": [-1.7, -1.4, -1.2], "optB88-vdW": [-1.0, -0.8, -0.7], "HSE06-D3(BJ)": [-1.6, -1.3, -1.1], "ωB97M-V": [-1.3, -1.1, -0.9], "spread": [0.9, 0.7, 0.7]}, "other_reactions": [{"equation": "HCOOH → O₂CH* + H*, by O–H scission, opening one of the face's Si–O bonds", "doubts": ["Some of these results are doubtful; see the notes after them."], "r²SCAN+rVV10": {"reaction_energy_eV": -1.07}, "notes_on_the_results": {"doubts": ["A path with a saddle 0.11 eV lower was passed over, for its poorer product or its other stages.", "Its reaction energy is that of a lower form of the product, to which no way was calculated."]}}]}}, "inhibitor_layers": {"Ru(0001)": {"form": "a layer of CHO₂ from HCOOH, held by O–Ru bonds (HCOOH → CHO₂* + ½ H₂)", "height_Å": 3.7, "bonds_to_the_face": {"O–Ru": {"for_each_molecule": 2.0, "mean_Å": 2.08}}, "share_of_the_face_hidden_from_above": 0.96, "widest_opening_from_above_Å": 1.5, "widest_opening_with_one_missing_Å": 2.2, "energy_of_adding_the_first_eV": {"r²SCAN+rVV10": -1.51, "rev-vdW-DF2": -1.3, "optB88-vdW": -1.38, "spread": "0.21 eV (14%)"}, "loss_by_heat": {"equation": "CHO₂* → H* + CO₂", "doubts": ["Some of these results are doubtful; see the notes after them."], "top_eV": {"rev-vdW-DF2": 0.94}, "reaction_energy_with_the_by_product_in_the_gas_eV": {"rev-vdW-DF2": 0.89, "optB88-vdW": 0.99}, "vibrations": "calculated", "log10_rate_per_molecule_per_second": {"rev-vdW-DF2": [3.7, 5.5, 6.8], "optB88-vdW": [1.8, 3.9]}, "notes_on_the_results": {"doubts": ["A stretch of its way has no located saddle, and a higher one may lie there."]}}, "loss_by_H₂": {"equation": "CHO₂* + H₂ → HCOOH + H*", "top_eV": {"rev-vdW-DF2": 0.62, "optB88-vdW": 0.72}, "reaction_energy_with_the_by_product_in_the_gas_eV": {"rev-vdW-DF2": 0.87, "optB88-vdW": 1.02}, "vibrations": "calculated", "log10_rate_per_molecule_per_second": {"rev-vdW-DF2": [-4.6, -3.1], "optB88-vdW": [-5.6, -3.9, -2.8]}}}, "SiO₂": {"form": "a layer of CHO₂ from HCOOH, held by O–Si bonds, in place of some of the face's OH (HCOOH + OH* → CHO₂* + H₂O)", "molecules_in_the_cell": 6, "molecules_per_nm2": 4.1, "height_Å": 1.2, "bonds_to_the_face": {"O–Si": {"for_each_molecule": 1.0, "mean_Å": 1.65}}, "share_of_the_face_hidden_from_above": 0.53, "widest_opening_from_above_Å": 4.7, "widest_opening_with_one_missing_Å": 4.8, "energy_of_adding_the_first_eV": {"r²SCAN+rVV10": -0.04, "rev-vdW-DF2": -0.04, "optB88-vdW": -0.08, "HSE06-D3(BJ)": -0.06, "ωB97M-V": -0.05, "spread": "0.04 eV"}, "loss_by_H₂": {"equation": "CHO₂* + H₂ → HCOOH + H*", "doubts": ["Some of these results are doubtful; see the notes after them."], "top_eV": {"r²SCAN+rVV10": 0.99, "rev-vdW-DF2": 1.05, "optB88-vdW": 1.13, "HSE06-D3(BJ)": 1.06, "ωB97M-V": 1.19, "spread": "0.20 eV (20%)"}, "reaction_energy_with_the_by_product_in_the_gas_eV": {"r²SCAN+rVV10": 0.97, "rev-vdW-DF2": 0.84, "optB88-vdW": 0.99, "HSE06-D3(BJ)": 0.83, "ωB97M-V": 0.93, "spread": "0.16 eV (16%)"}, "vibrations": "calculated", "log10_rate_per_molecule_per_second": {"r²SCAN+rVV10": [-10.0, -7.6, -5.9], "rev-vdW-DF2": [-10.8, -8.2, -6.5], "optB88-vdW": [-11.8, -9.0, -7.1], "HSE06-D3(BJ)": [-11.0, -8.3, -6.6], "ωB97M-V": [-12.4, -9.5, -7.6], "spread": [2.4, 1.9, 1.7]}, "notes_on_the_results": {"doubts": ["The layer is crowded, in that its weakest molecule gains 0.6 eV less than a lone one in r²SCAN+rVV10. Any one molecule's loss can relieve that, so a fast loss may only thin the layer."]}}, "notes_on_the_results": {"doubts": ["At 200 °C, with the inhibitor at 100 Pa and what it gives off at 0.1 Pa, this layer's free energy is about 0.8 eV a cell above that of a layer of 2 molecules, by r²SCAN+rVV10 and a lone molecule's thermal terms. So it would fill only with more of the inhibitor, or less of that gas."]}}}, "precursor_on_a_full_layer": {"Ru(0001)": {"note": "These take the layer as given, though r²SCAN+rVV10 doesn't show it to stay at 150 or 250 or 350 °C.", "cell": "1.57 nm², with 148 atoms in the slab and its layer, 2×2 k-points and a cutoff of 540 eV", "whole_molecule": {"held_by": "bonding of its O to the face's Ru", "shortest_distances_Å": {"its O to the face's Ru": 1.96}, "height_of_its_Ru_above_the_undisturbed_layer's_highest_heavy_atom_Å": 1.0, "bader_charge_of_the_bound_molecule_e": -0.73, "binding_energy_eV": {"r²SCAN+rVV10": -1.58, "rev-vdW-DF2": -1.09, "optB88-vdW": -1.23, "spread": "0.49 eV (31%)"}, "vibrations": "estimated", "desorption": {"log10_prefactor_per_second_at_250_C": 17.7, "log10_rate_constant_per_second": {"r²SCAN+rVV10": [-0.9, 2.7, 5.1], "rev-vdW-DF2": [5.0, 7.4, 9.1], "optB88-vdW": [3.2, 6.0, 7.9], "spread": [5.9, 4.7, 4.0]}}}, "fastest_reaction_by_r²SCAN+rVV10_at_250_C": {"equation": "[CO₂]H* + RuO₄ → [CO₂]ORuO₂(OH)*, where the inhibitor's group is in square brackets", "sort": "an attack at a C–H bond of the inhibitor's, whose carbon is bonded to O", "lengths_at_its_top_Å": {"C–H, parting": 1.28, "H–O, forming": 1.27, "C–O, forming": 1.58}, "barrier_eV": {"r²SCAN+rVV10": 1.06, "rev-vdW-DF2": 1.07, "optB88-vdW": 1.14, "spread": "0.08 eV (8%)"}, "top_eV": {"r²SCAN+rVV10": -0.51, "rev-vdW-DF2": -0.02, "optB88-vdW": -0.09, "spread": "0.49 eV (96%)"}, "reaction_energy_eV": {"r²SCAN+rVV10": -2.25, "rev-vdW-DF2": -1.78, "optB88-vdW": -1.89, "spread": "0.47 eV (21%)"}, "vibrations": "estimated", "log10_prefactor_per_second_at_250_C": 13.2}, "log10_rate_of_the_fastest_reaction_per_site_per_second": {"r²SCAN+rVV10": [0.6, 3.0, 3.6], "rev-vdW-DF2": [-0.2, -0.2, -0.2], "optB88-vdW": [-0.3, 0.5, 0.4], "spread": [0.9, 3.2, 3.8]}}, "SiO₂": {"cell": "1.45 nm², with 113 atoms in the slab and its layer, 1×1 k-points and a cutoff of 540 eV", "not_searched": ["The layer leaves no site for addition of the face's O–H to its oxo ligand."], "whole_molecule": {"held_by": "no bond or hydrogen bond, going by distances", "shortest_distances_Å": {"its Ru to an inhibitor's O": 3.02}, "height_of_its_Ru_above_the_undisturbed_layer's_highest_heavy_atom_Å": -2.6, "bader_charge_of_the_bound_molecule_e": -0.04, "binding_energy_eV": {"r²SCAN+rVV10": -0.73, "rev-vdW-DF2": -0.49, "optB88-vdW": -0.75, "HSE06-D3(BJ)": -0.69, "ωB97M-V": -0.68, "spread": "0.26 eV (36%)"}, "vibrations": "estimated", "desorption": {"log10_prefactor_per_second_at_250_C": 15.4, "log10_rate_constant_per_second": {"r²SCAN+rVV10": [8.0, 9.5, 10.4], "rev-vdW-DF2": [10.9, 11.8, 12.4], "optB88-vdW": [7.8, 9.3, 10.3], "HSE06-D3(BJ)": [8.4, 9.8, 10.7], "ωB97M-V": [8.6, 9.9, 10.8], "spread": [3.1, 2.5, 2.1]}}}, "fastest_reaction_by_r²SCAN+rVV10_at_250_C": {"equation": "[CO₂]H* + RuO₄ → [CO₂]ORuO₂(OH)*, where the inhibitor's group is in square brackets", "doubts": ["Some of these results are doubtful; see the notes after them."], "sort": "an attack at a C–H bond of the inhibitor's, whose carbon is bonded to O", "lengths_at_its_top_Å": {"C–H, parting": 1.29, "H–O, forming": 1.27, "C–O, forming": 2.06}, "barrier_eV": {"r²SCAN+rVV10": 0.82, "rev-vdW-DF2": 0.75, "optB88-vdW": 0.88, "HSE06-D3(BJ)": 0.93, "ωB97M-V": 1.16, "spread": "0.41 eV (50%)"}, "top_eV": {"r²SCAN+rVV10": 0.09, "rev-vdW-DF2": 0.26, "optB88-vdW": 0.13, "HSE06-D3(BJ)": 0.23, "ωB97M-V": 0.48, "spread": "0.39 eV"}, "reaction_energy_eV": {"r²SCAN+rVV10": -2.48, "rev-vdW-DF2": -1.86, "optB88-vdW": -2.03, "HSE06-D3(BJ)": -3.2, "ωB97M-V": -3.65, "spread": "1.79 eV (72%)"}, "vibrations": "calculated and estimated", "log10_prefactor_per_second_at_250_C": 11.1, "notes_on_the_results": {"doubts": ["Its saddle wasn't followed down to the reactants and the products."]}}, "log10_rate_of_the_fastest_reaction_per_site_per_second": {"r²SCAN+rVV10": [-1.0, -0.9, -0.8], "rev-vdW-DF2": [-3.1, -2.6, -2.2], "optB88-vdW": [-1.5, -1.3, -1.1], "HSE06-D3(BJ)": [-2.7, -2.3, -1.9], "ωB97M-V": [-5.7, -4.6, -3.9], "spread": [4.7, 3.7, 3.1]}}}, "precursor_on_a_layer_with_one_molecule_missing": {"Ru(0001)": {"note": "These take the layer as given, though r²SCAN+rVV10 doesn't show it to stay at 150 or 250 or 350 °C.", "cell": "1.57 nm², with 144 atoms in the slab and its layer, 2×2 k-points and a cutoff of 540 eV", "doubts": ["Some of these results are doubtful; see the notes after them."], "not_searched": ["No further reaction was searched, since in the learned potential the precursor reacts freely with the face itself."], "whole_molecule": {"held_by": "bonding of its O to the face's Ru", "shortest_distances_Å": {"its O to the face's Ru": 1.93}, "height_of_its_Ru_above_the_undisturbed_layer's_highest_heavy_atom_Å": 0.7, "bader_charge_of_the_bound_molecule_e": -1.04, "binding_energy_eV": {"r²SCAN+rVV10": -2.61, "rev-vdW-DF2": -2.12, "optB88-vdW": -2.23, "spread": "0.49 eV (19%)"}, "vibrations": "estimated", "desorption": {"log10_prefactor_per_second_at_250_C": 17.7, "log10_rate_constant_per_second": {"r²SCAN+rVV10": [-13.2, -7.2, -3.2], "rev-vdW-DF2": [-7.4, -2.6, 0.7], "optB88-vdW": [-8.7, -3.6, -0.2], "spread": [5.8, 4.6, 3.9]}}}, "fastest_reaction_by_r²SCAN+rVV10_at_250_C": {"equation": "RuO₄ → RuO₃* + O*", "doubts": ["Some of these results are doubtful; see the notes after them."], "sort": "scission of its Ru–O bond", "lengths_at_its_top_Å": {"Ru–O, parting": 2.14}, "barrier_eV": {"r²SCAN+rVV10": 0.87, "rev-vdW-DF2": 1.01, "optB88-vdW": 1.06, "spread": "0.19 eV (22%)"}, "top_eV": {"r²SCAN+rVV10": -1.74, "rev-vdW-DF2": -1.11, "optB88-vdW": -1.17, "spread": "0.63 eV (36%)"}, "reaction_energy_eV": {"r²SCAN+rVV10": -2.34, "rev-vdW-DF2": -1.65, "optB88-vdW": -1.77, "spread": "0.69 eV (29%)"}, "vibrations": "from the clean face and estimated", "log10_prefactor_per_second_at_250_C": 13.2, "notes_on_the_results": {"doubts": ["By r²SCAN+rVV10 at 250 °C its product mostly falls back, so its rate rests on the assumed further step, and would be higher if that is quicker, as when its parts move apart on the metal or one of them desorbs.", "The search moved inhibitors by up to 2.3 Å across the face, and the energies include that. No barrier to those moves was calculated, so the layer may block more than this shows.", "The single point of the reaction's top lies 0.10 eV below the run that made its structure, so the two are probably in different electronic states."]}}, "log10_rate_of_the_fastest_reaction_per_site_per_second": {"r²SCAN+rVV10": [-3.1, -2.4, -1.9], "rev-vdW-DF2": [-5.4, -4.3, -3.5], "optB88-vdW": [-5.3, -4.2, -3.5], "spread": [2.3, 1.9, 1.6]}, "notes_on_the_results": {"doubts": ["The search moved inhibitors by up to 1.9 Å across the face, and the energies include that. No barrier to those moves was calculated, so the layer may block more than this shows."]}}, "SiO₂": {"cell": "1.45 nm², with 111 atoms in the slab and its layer, 1×1 k-points and a cutoff of 540 eV", "whole_molecule": {"held_by": "no bond or hydrogen bond, going by distances", "shortest_distances_Å": {"its Ru to an inhibitor's O": 2.98}, "height_of_its_Ru_above_the_undisturbed_layer's_highest_heavy_atom_Å": -3.1, "bader_charge_of_the_bound_molecule_e": -0.04, "binding_energy_eV": {"r²SCAN+rVV10": -0.72, "rev-vdW-DF2": -0.49, "optB88-vdW": -0.75, "HSE06-D3(BJ)": -0.71, "spread": "0.26 eV (36%)"}, "vibrations": "estimated", "desorption": {"log10_prefactor_per_second_at_250_C": 15.4, "log10_rate_constant_per_second": {"r²SCAN+rVV10": [8.2, 9.6, 10.5], "rev-vdW-DF2": [10.9, 11.7, 12.3], "optB88-vdW": [7.8, 9.3, 10.2], "HSE06-D3(BJ)": [8.3, 9.7, 10.6], "spread": [3.1, 2.4, 2.1]}}}, "fastest_reaction_by_r²SCAN+rVV10_at_250_C": {"equation": "[CO₂]H* + RuO₄ → [CO₂]ORuO₂(OH)*, where the inhibitor's group is in square brackets", "sort": "an attack at a C–H bond of the inhibitor's, whose carbon is bonded to O", "lengths_at_its_top_Å": {"C–H, parting": 1.31, "H–O, forming": 1.25, "C–O, forming": 2.1}, "barrier_eV": {"r²SCAN+rVV10": 0.91, "rev-vdW-DF2": 0.77, "optB88-vdW": 0.86, "HSE06-D3(BJ)": 0.87, "spread": "0.14 eV (15%)"}, "top_eV": {"r²SCAN+rVV10": 0.19, "rev-vdW-DF2": 0.28, "optB88-vdW": 0.11, "HSE06-D3(BJ)": 0.16, "spread": "0.17 eV (89%)"}, "reaction_energy_eV": {"r²SCAN+rVV10": -1.84, "rev-vdW-DF2": -1.36, "optB88-vdW": -1.58, "HSE06-D3(BJ)": -2.64, "spread": "1.28 eV (70%)"}, "vibrations": "calculated and estimated", "log10_prefactor_per_second_at_250_C": 11.8, "notes_on_the_results": {"doubts": ["The search met a form of the layer that lies 0.21 eV below the one that it was given, and its energies count from that."]}}, "log10_rate_of_the_fastest_reaction_per_site_per_second": {"r²SCAN+rVV10": [-1.5, -1.2, -0.9], "rev-vdW-DF2": [-2.6, -2.0, -2.0], "optB88-vdW": [-0.6, -0.4, -0.4], "HSE06-D3(BJ)": [-1.2, -0.9, -0.7], "spread": [2.0, 1.6, 1.6]}, "other_reactions": [{"equation": "O–H* + RuO₄ → O–RuO₃(OH)*", "r²SCAN+rVV10": {"reaction_energy_eV": 0.77}, "notes_on_the_results": {"doubts": ["At 250 °C its product mostly falls back."]}}]}}, "comparison": {"about": "These are calculated steps on ideal slabs, and no forecast of whether or where a film grows, even where the methods agree. A rule that we built on such steps called 22 of 50 published cases of selective deposition rightly (44%), where always saying “no selectivity” gets 25. What follows comes from the same states as the rates above. The precursor's uptake is how often an empty site gains it for at least a second. Where the bound molecule stays that long, every collision is assumed to count, less any that a calculated saddle before that state turns back. Otherwise it's the collisions times the chance of its likeliest reaction that leaves its central atom there. It has a range where a product can fall back or carry that atom off, or where the whole molecule, if it ignored its neighbours, would fill most sites but leaves within a second, as the further step that uses that state up takes a second or no time. Where r²SCAN+rVV10 has a by-product leave within that second, its calculated exit is the further step, and gives no range. By our own criterion the inhibitor stays where a lone molecule takes the layer's form within 100 s at 100 Pa, and then can't return to the gas within a second. A form that loses an H to a metal, or an acidic one to a bare metallic nitride's N or a metal's adsorbed O (whose hop to the metal is assumed), stays instead unless it's over 0.2 eV uphill in free energy, with that H adsorbed or gone as H₂ at 0.1 Pa, and always where we lack the H's energy. The layer is then taken to be complete, unless heat removes one of its molecules, or takes one over the top of a scission on a metal (other than a β hydrogen's), within a second, which may only thin it, and the precursor then has no rate. Nor has it where a form that wouldn't last crosses such a top, or loses one of two fragments other than H, sooner than it returns to the gas. Otherwise, where no form stays the surface is taken to be clean, though a few molecules may still break there, and where only another form does, whose layer wasn't calculated, the precursor has no rate. A layer is full by our own cut-off on what a further molecule gains, and a missing molecule's site is as it was before the inhibitor came. Further bonds, cross-links and reactions of a molecule's leftover ligands are left out, and only a few sorts of loss were searched. A form that has given off a by-product is assumed not to return, though on a hydroxylated oxide it might, by taking a neighbouring OH's proton.", "the_inhibitor's_fate": {"Ru(0001)": {"r²SCAN+rVV10": ["thins or decomposes", "thins or decomposes", "thins or decomposes"], "rev-vdW-DF2": ["thins or decomposes", "thins or decomposes", "thins or decomposes"]}, "SiO₂": {"note": "These leave out its decomposition, which has no calculated rate.", "r²SCAN+rVV10": ["stays but may not fill its layer", "stays but may not fill its layer", "stays but may not fill its layer"], "rev-vdW-DF2": ["stays but may not fill its layer", "stays but may not fill its layer", "stays but may not fill its layer"], "optB88-vdW": ["stays but may not fill its layer", "stays but may not fill its layer", "stays but may not fill its layer"], "HSE06-D3(BJ)": ["stays but may not fill its layer", "stays but may not fill its layer", "stays but may not fill its layer"], "ωB97M-V": ["stays but may not fill its layer", "stays but may not fill its layer", "stays but may not fill its layer"]}}, "log10_of_the_precursor's_uptake_on_Ru(0001)_over_that_on_SiO₂": {"without the inhibitor": {"r²SCAN+rVV10": ["11.3 to 23.4", "10.0 to 22.0", "9.1 to 21.1"], "rev-vdW-DF2": ["12.2 to 24.7", "10.7 to 23.1", "9.6 to 21.9"], "optB88-vdW": ["10.1 to 22.2", "9.0 to 21.1", "8.2 to 20.3"], "spread": [2.5, 2.0, 1.6]}}, "at_250_C": {"without the inhibitor": "By r²SCAN+rVV10, on Ru(0001) the precursor binds by 4.8 eV and stays, and is assumed to be taken up at every collision, which is an upper limit, as any barrier on its way in is left out. On SiO₂ the precursor is taken up by reacting (O–H* + RuO₄ → O–RuO₃(OH)*), at under 10^-10 s⁻¹, or at about 10^-6 s⁻¹ if that product, which can fall back, is used up at once. Its calculated uptake is at least tenfold faster on Ru(0001) by all 3 methods."}}}